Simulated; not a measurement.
{"formula": "Ba4Sb2SiSe11", "space_group": "Cmc2_1", "property": "relaxed structure and formation energy", "method": {"name": "r²SCAN+rVV10", "program": "dft", "known_error": "On compounds with a large volume per atom in our tests, it missed measured formation enthalpies by 0.06 eV per atom and volumes by 1.7% on average. Its competing phases and elements may have used any of our builds. Put on one zero, their energies agreed within 0.13 meV per atom in nine of ten, but about one magnetic run in fifty ended in another state."}, "notes": ["A learned potential took the relaxation's first steps, and DFT finished it. No distortion of lower symmetry was looked for, except any that an order of spins or orbitals brings, so the crystal may be unstable against one.", "The values with spin–orbit coupling rest on a further run, with no atom moved. All the others leave it out.", "The hull is built from a list of measured and predicted phases of these elements, in the same method. Most of those were relaxed by a learned potential and then loosely by DFT, which in a few left the potential's cell as it was.", "A label such as Ba1 counts that element's sites, in the structure's order.", "Our list of phases has no other structure of this formula, so none was compared.", "The gap in r²SCAN+rVV10 is typically 20 to 30% too narrow, by our tests."], "values": {"formation_energy_eV_per_atom": -1.323, "energy_above_hull_meV_per_atom": 0, "cohesive_energy_eV_per_atom": 4.05, "band_gap_eV": 1.22, "gap_is_direct": false, "least_direct_gap_eV": 1.27, "density_g_per_cm3": 5.29, "volume_Å3_per_atom": 29.44, "magnetic_order": "none", "formation_energy_with_spin_orbit_eV_per_atom": -1.321, "band_gap_with_spin_orbit_eV": 1.21, "least_direct_gap_with_spin_orbit_eV": 1.26, "dimensions_of_bonding": 3, "is_polar": true, "nearest_neighbours_Å": {"Si–Se": 2.25, "Se–Se": 2.38, "Sb–Se": 2.55, "Ba–Se": 3.31}, "neighbours": {"Ba1 and Ba2": "9 Se at 3.31 to 3.67 Å [more Se from 3.83 Å]", "Sb1": "4 Se (1 at 2.58, 2 at 2.59 and 1 at 3.08 Å) [SbSe₄, with angles of 94, 101, 105 and 155°; 2 more Se at 3.60 Å]", "Sb2": "5 Se (1 at 2.55, 2 at 2.73 and 2 at 3.10 Å) [1 more Se at 3.64 Å]", "Si": "4 Se (1 at 2.25, 1 at 2.27 and 2 at 2.28 Å) [SiSe₄ tetrahedron, angles 104 to 112°]", "Se1": "1 Se at 2.42 Å, 1 Sb at 3.08 Å and 4 Ba (2 at 3.41 and 2 at 3.47 Å)", "Se2": "2 Se at 2.38 and 2.42 Å (105° apart) and 2 Ba at 3.58 Å", "Se3": "1 Se at 2.38 Å and 4 Ba (2 at 3.31 and 2 at 3.47 Å)", "Se4 and Se5": "1 Sb at 2.55 to 2.58 Å and 4 Ba at 3.36 to 3.50 Å", "Se6 and Se7": "1 Si at 2.25 to 2.27 Å and 4 Ba at 3.32 to 3.47 Å", "Se8": "1 Si at 2.28 Å, 1 Sb at 2.73 Å (Si–Se–Sb 86°) and 2 Ba at 3.55 and 3.59 Å", "Se9": "2 Sb at 2.59 and 3.10 Å and 3 Ba (1 at 3.38, 1 at 3.51 and 1 at 3.67 Å)"}, "shortest_distances_of_other_pairs_Å": {"Sb–Si": 3.44, "Ba–Si": 3.89}, "lowest_mixture_of_other_formulas": [{"formula": "BaSb2Se4", "space_group": "P2_1/c", "share_of_atoms": 0.389, "formation_energy_eV_per_atom": -0.944, "structure_is_from": "the Materials Project"}, {"formula": "Ba2SiSe4", "space_group": "P2_1/m", "share_of_atoms": 0.389, "formation_energy_eV_per_atom": -1.718, "structure_is_from": "the Materials Project"}, {"formula": "BaSe3", "space_group": "P-42_1m", "share_of_atoms": 0.222, "formation_energy_eV_per_atom": -1.266, "structure_is_from": "the Materials Project"}], "energy_above_that_mixture_meV_per_atom": -7}, "measured": ["Measured: band gap 1.43 eV (orthorhombic).", "Measured on Ba4SiSb2Se11 (orthorhombic, Cmcm): density 5.291 g/cm³ (170 K, calculated from X-ray cell)."], "structure": {"cell": {"a": 9.426, "b": 25.614, "c": 8.781}, "sites": [["Ba", "8b", 0.2456, 0.0384, 0], ["Ba", "8b", 0.247, 0.2904, 0.2633], ["Sb", "4a", 0, 0.1489, 0.3315], ["Sb", "4a", 0, 0.3551, 0.8311], ["Si", "4a", 0, 0.4206, 0.1725], ["Se", "4a", 0, 0.0299, 0.2838], ["Se", "4a", 0, 0.0538, 0.6553], ["Se", "4a", 0, 0.1162, 0.8557], ["Se", "4a", 0, 0.2335, 0.4911], ["Se", "4a", 0, 0.268, 0.9726], ["Se", "4a", 0, 0.3753, 0.3922], ["Se", "4a", 0, 0.4941, 0.7445], ["Se", "8b", 0.191, 0.4003, 0.0245], ["Se", "8b", 0.2179, 0.164, 0.1578]], "relaxed_in": "r²SCAN+rVV10", "before_relaxation": {"source": "a calculated one from the Materials Project", "space_group": "Cmc2_1", "cell": {"a": 9.56, "b": 26.04, "c": 8.927}, "sites": [["Ba", "8b", 0.2466, 0.0401, 0], ["Ba", "8b", 0.2474, 0.29, 0.2601], ["Sb", "4a", 0, 0.1489, 0.3297], ["Sb", "4a", 0, 0.3558, 0.8305], ["Si", "4a", 0, 0.4205, 0.1681], ["Se", "4a", 0, 0.027, 0.283], ["Se", "4a", 0, 0.0555, 0.6541], ["Se", "4a", 0, 0.117, 0.8559], ["Se", "4a", 0, 0.2335, 0.4868], ["Se", "4a", 0, 0.2688, 0.9686], ["Se", "4a", 0, 0.3752, 0.3861], ["Se", "4a", 0, 0.4952, 0.7429], ["Se", "8b", 0.19, 0.4006, 0.0206], ["Se", "8b", 0.2166, 0.1645, 0.1557]]}}, "notes_on_the_results": {"notes": ["Through its 9 Se, Ba1 shares faces with 3 Ba, edges with 2 Ba, 1 Sb and 2 Si, and corners with 8 Ba and 3 Sb. Through its 9 Se, Ba2 shares faces with 5 Ba, edges with 3 Sb and 1 Si, and corners with 8 Ba and 3 Sb. Through its 4 Se, Sb1 shares edges with 4 Ba, and corners with 6 Ba and 2 Sb (Sb–Se–Sb 112°). Through its 5 Se, Sb2 shares edges with 4 Ba and 1 Si, and corners with 6 Ba and 2 Sb (Sb–Se–Sb 112°). Through its 4 Se, Si shares edges with 6 Ba and 1 Sb.", "The formation energy is relative to bcc Ba, rhombohedral Sb, diamond Si and trigonal Se.", "The relaxed crystal is itself among the listed phases, one from the Materials Project, and the Materials Project or the COD lists a sample in its space group.", "No moments survive from a start with parallel spins.", "The band gap is indirect, from Γ to a point near k = (0, 0, 0.47). The least direct gap lies at the zone-boundary point k = (0, 1, 0). Here k is in the reciprocal axes of the conventional cell."]}, "run_times": {"relaxation_and_ground_state": ["The learned potential PET-MAD, first guess at the structure, which DFT may not use (36 atoms): 12 s on 4 vCPUs (AMD EPYC).", "r²SCAN+rVV10 single point, 2 runs (36 atoms): 27 s (36 k-points) and 50 s (15 k-points, spin-polarised) on 16 vCPUs (AMD EPYC).", "r²SCAN+rVV10 single point (36 atoms, 9 k-points): 47 s on 4 vCPUs (AMD EPYC).", "r²SCAN+rVV10 relaxation (36 atoms, 15 k-points, 8 steps): 56 s on 16 vCPUs (AMD EPYC).", "r²SCAN+rVV10 single point with band energies, 5 runs (36 atoms, 15 k-points): from 23 s (bands at 4 k-points) to 84 s (bands at 52 k-points) on 16 vCPUs (AMD EPYC), summing to 4.6 min.", "r²SCAN+rVV10+SOC single point with band energies (36 atoms, 9 k-points, bands at 12 k-points): 1.9 min on 16 vCPUs (AMD EPYC).", "Together these used 2.4 vCPU-hours."]}}